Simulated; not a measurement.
{"formula": "K2HgReCl8", "space_group": "P2/m", "property": "band gap", "method": {"name": "HSE06, without phonons or spin–orbit coupling", "program": "dft", "known_error": "In our one test on a magnet of a 4d or 5d metal HSE06's gap was about 2 eV wider than the measured one, and in 44 magnetic insulators of 3d metals it missed by 0.7 eV on average."}, "notes": ["Whether the gap is direct is judged in the zone of the magnetic cell, which is twice as large as the crystal's primitive cell and folds its bands.", "Excitations within a partly filled d shell can absorb light far below this gap.", "Spin–orbit coupling, which is left out, may change this gap.", "The remaining notes are on the crystal's structure and ground state.", "The magnetic orders were compared without spin–orbit coupling, which is strong on Re, and can change which is lowest.", "r²SCAN+rVV10 can choose the wrong magnetic order, or give one to a crystal that really has none."], "values": {"band_gap_eV": 2.8, "gap_type": "indirect", "least_direct_gap_eV": 2.86, "band_gap_with_spin_orbit_eV": null}, "structure": {"cell": {"a": 6.245, "b": 8.671, "c": 6.508, "beta": 95.54}, "sites": [["K", "2i", 0, 0.2595, 0], ["Hg", "1g", 0.5, 0, 0.5], ["Re", "1h", 0.5, 0.5, 0.5], ["Cl", "2m", 0.1745, 0, 0.2898], ["Cl", "2n", 0.1622, 0.5, 0.3079], ["Cl", "4o", 0.384, 0.3039, 0.718]], "relaxed_in": "r²SCAN+rVV10", "starting_structure": "a calculated one from the Alexandria database"}, "ground_state": {"method": "r²SCAN+rVV10", "program": "dft", "energy_above_hull_meV_per_atom": 78, "band_gap_eV": 1.73, "band_gap_with_spin_orbit_eV": 1.61, "magnetic_order": "antiferromagnetic"}, "notes_on_the_results": {"notes": ["HSE06 with spin–orbit coupling isn't set up here for magnets. The change that the coupling makes in r²SCAN+rVV10 would leave a gap of 2.68 eV, but what it does to this partly filled shell there needn't hold in HSE06."]}, "run_times": {"this_property": ["HSE06 single point with band energies (24 atoms, 12 k-points, bands at 7 k-points, spin-polarised): 75 s on 32 vCPUs (Intel Xeon)."]}}